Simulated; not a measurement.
{"formula": "YSn2", "space_group": "Cmcm", "property": "orbital make-up of the electronic states", "method": {"name": "r²SCAN, with Löwdin's projections of the states", "program": "our DFT code", "known_error": "In our tests on 61 crystals, our DFT code and VASP agreed within 0.05 eV on a centre and 1 point on a share nine times in ten, but another choice of orbitals often changes a share by 10 to 60% of itself, and typically moves a centre by 0.1 eV, or by 0.3 for an early metal's d and 0.7 for a metal's p."}, "notes": ["Our DFT code projects the states on free atoms' orbitals, made orthogonal by Löwdin's method, and our own script averages over energy, so counts and shares are approximate.", "A shell's centre is the mean energy of the middle 80% of its filled states, over all its element's atoms, and its marks are the means around their 10% and 90% points. Its count includes its share of the bonds, so a formally empty shell has one too.", "Energies are from the Fermi level, and states are counted down to −17 eV. A shell may have gaps between its marks, so its centre is a mean and needn't be a level. Weight in a distant band can pull a mark far out, and the centre too.", "Densities of states are of both spins, and are converged to about 5%, except beside narrow peaks and in dips. Those at the Fermi level are averaged over about 0.1 eV, so beside a steep edge they take in its tail.", "The rest of the states lies in shells that aren't named, such as most elements' outer s, or in no orbital, as between the atoms. Most metals' empty p shells aren't projected on, so their neighbours' counts and shares take in part of that weight.", "The d shell of Y is wide enough to take in part of the neighbours' states, so its weight in the filled states and at the Fermi level can be too high.", "These states are calculated without spin–orbit coupling, which would split Sn 5p."], "structure": {"cell": {"a": 4.395, "b": 16.659, "c": 4.323}, "sites": [["Y", "4c", 0, 0.1009, 0.25], ["Sn", "4c", 0, 0.4395, 0.25], ["Sn", "4c", 0, 0.7486, 0.25]], "relaxed_in": "r²SCAN", "starting_structure": "a calculated one from the Materials Project"}, "values": {"filled_shells": {"Y 4d": {"electrons_per_atom": 2.2, "centre_eV": -2.02, "lower_mark_eV": -6.9, "upper_mark_eV": -0.3}, "Sn 5s": {"electrons_per_atom": 1.4, "centre_eV": -7.12, "lower_mark_eV": -9.4, "upper_mark_eV": -3.1}, "Sn 5p": {"electrons_per_atom": 2.7, "centre_eV": -2.47, "lower_mark_eV": -6.7, "upper_mark_eV": -0.6}}, "states_at_the_fermi_level_per_eV_per_atom": 0.39, "mean_states_per_eV_per_atom_in_ranges_from_the_fermi_level": {"−1.5 to 0 eV": 0.65, "−0.3 to 0 eV": 0.48, "0 to 0.3 eV": 0.39, "0 to 1.5 eV": 0.35}, "shares_at_the_fermi_level_percent": {"Sn 5p": 48, "Y 4d": 43, "Sn 5s": 6, "the rest": 3}, "states_at_the_fermi_level_per_eV_per_atom_of_its_element": {"Y 4d": 0.5, "Sn 5s": 0.035, "Sn 5p": 0.28}}, "ground_state": {"method": "r²SCAN", "program": "our DFT code", "energy_above_hull_meV_per_atom": 0, "magnetic_order": "none"}, "notes_on_the_results": {"notes": ["Within 1.5 eV of the Fermi level the density of states, per eV and atom and averaged over about 0.1 eV, is highest (0.82) at −1.25 eV. It stays above half of that from −2.88 to −0.08 eV. Within 1.5 eV of the Fermi level it is lowest (0.24) at +0.95 eV."]}, "run_times": {"this_property": ["Our DFT code, r²SCAN single point with density of states (6 atoms, 648 k-points, 3,840-point k-mesh for the density of states): 13 s on 16 vCPUs (AMD EPYC)."]}}